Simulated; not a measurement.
{"formula": "CaMg", "space_group": "Pm-3m", "property": "optical response and colour of a metal", "method": {"name": "r²SCAN", "program": "dft", "known_error": "In our tests on 21 metals, its reflectance near 633 nm missed the measured one by 4 percentage points in the median, but by 19 to 28 in copper, TiN and AuAl₂, and in an earlier test by 38 in VN."}, "notes": ["The spectrum is that of independent particles, without local fields or spin–orbit coupling. The free electrons' damping isn't calculated, but taken as 0.1 eV. The transitions between bands are smeared by 0.1 eV, and their lifetimes, which would smooth peaks and dips, are left out.", "A reflectance is a flat surface's at normal incidence, and the colour is that of its mirror reflection in daylight. They and ε are means over polarisations. The film is free-standing and has that mean ε, and the sunlight is AM1.5G. The sphere is far smaller than the wavelength, and a value for a range is a mean over photon energy. The dip is the lowest clear local minimum from 390 to 750 nm, and its place is only rough.", "The lowest plasmon is taken as the first energy at which ε₁ rises through zero with an ε₂ under 2, or under 5 if that zero is sharp. The strongest peak of energy loss can lie far higher. Over 8 eV ε₁ often grazes zero, so the plasmon can be many eV wide, and another zero could have counted. Its energy hasn't been tested against measurement."], "values": {"unscreened_plasma_energy_of_free_electrons_eV": 5.99, "lowest_plasmon_eV": 9.74, "interband_onset_eV": null, "reflectance_percent": {"450 nm": 59, "550 nm": 58, "633 nm": 59, "650 nm": 60}, "permittivity_at_633_nm": {"ε1": -6.3, "ε2": 9.0}, "dip_in_reflectance": {"wavelength_nm": 410, "reflectance_percent": 55}, "interband_ε2": {"0.5 eV": 4.2, "0.75 eV": 2.1, "1 eV": 9.1, "1.25 eV": 11, "1.5 eV": 8.1, "2 eV": 8.6, "3 eV": 5.5, "5 eV": 1.8}, "plasmonic_quality_−ε1/ε2_at_633_nm": 0.69, "colour_CIELAB": {"L*": 81, "a*": 0, "b*": 0, "C*": 0}, "sunlight_absorbed_by_an_opaque_piece_percent": 30, "daylight_through_a_10_nm_film_percent": 42, "absorption_of_a_small_sphere_in_water_um2_per_um3": {"400 to 700 nm": 34, "700 to 1350 nm": 7.5}, "mean_interband_ε2_from_800_to_2500_nm": 7.1}, "structure": {"cell": {"a": 3.972}, "sites": [["Ca", "1a", 0, 0, 0], ["Mg", "1b", 0.5, 0.5, 0.5]], "relaxed_in": "r²SCAN", "starting_structure": "a calculated one from the Materials Project"}, "ground_state": {"method": "r²SCAN", "program": "dft", "energy_above_hull_meV_per_atom": 18, "magnetic_order": "none"}, "notes_on_the_results": {"notes": ["With the transitions between bands, the lowest plasmon lies at 9.74 eV, where the mean ε₁ rises through zero and ε₂, with the free electrons' part, is 0.13.", "Up to 8 eV, the mean ε₂ of the transitions between bands has local peaks of 13 at 1.2 eV and 3.0 at 5.5 eV. It is already over 1 at 0.3 eV, the lowest energy that is looked at, so no onset is given. A clear window, in which it stays under 1 just above the plasmon, is looked for only where the plasmon lies under 5 eV.", "Between 0.5 and 5 eV, a small sphere of it in water absorbs with its most prominent peak at 4.11 eV, where its cross-section for each volume is 201 μm² per μm³ and ε is −2.9 + 2.0i. The sphere's plasmon needs ε₁ near −3.5 and a small ε₂.", "The remaining notes are on the crystal's structure and ground state.", "The crystal's relaxation began in space group Pmma with 4 atoms in the primitive cell, and ended within 0.03 Å of the higher symmetry of space group Pm-3m."]}, "run_times": {"this_property": ["r²SCAN single point with independent-particle optics (2 atoms, 11×11×11 k-mesh, 34 bands, k·p interpolation between the k-points): 16 s on 4 vCPUs (Intel Xeon)."]}}